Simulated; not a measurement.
{"material": "amorphous Si₇₇C₁₅H₈ at 2.190 g/cm³", "nominal_atomic_percent": {"C": 15.0, "H": 8.0, "Si": 77.0}, "how_its_cells_were_made": "Learned potentials (NEPs) cooled 6 melts of about 106 atoms (starting temperature 2900 to 3400 K) at 6.8 to 430 K/ps, at the stated density. Of several coolings of each, the amorphous one of lowest energy was annealed by the learned potential PET-MAD. The amorphous ones were 1 from NEP89 and 5 from the NEP fitted to PBEsol. VASP, in r²SCAN+rVV10 without spin, then relaxed each glass's atoms at 0 K. Springs hindered gas molecules from forming while it was hot. The density is an input. So fast a quench leaves far more dangling bonds than a real film has, and the composition may really crystallise or unmix.", "cell": "Number 6 of 6. One cell's values scatter about the glass's.", "atoms_in_the_cell": {"C": 16, "H": 8, "Si": 81}, "structure": {"method": "A learned potential's quench, last relaxed in r²SCAN+rVV10 by our DFT code.", "cubic_cell_side_angstrom": 12.335, "positions_angstrom": {"C": [[8.94, 12.28, 1.29], [5.43, 3.77, 6.25], [6.83, 5.41, 1.76], [6.95, 3.83, 10.92], [9.06, 7.87, 2.4], [7.41, 1.11, 11.05], [6.06, 0.73, 1.53], [4.34, 1.64, 3.93], [8.45, 2.88, 1.09], [9.04, 5.64, 0.18], [9.74, 1.66, 3.79], [8.76, 3.3, 6.24], [9.46, 4.75, 3.42], [7.26, 12.18, 4.1], [7.02, 2.85, 3.75], [2.57, 4.0, 2.51]], "H": [[0.81, 3.62, 8.28], [7.35, 4.16, 8.25], [1.93, 12.31, 9.63], [2.27, 9.87, 10.58], [2.18, 5.64, 6.86], [4.99, 10.58, 10.86], [1.23, 10.26, 8.47], [3.76, 9.19, 0.08]], "Si": [[4.38, 10.52, 12.22], [5.94, 7.11, 1.51], [5.28, 11.77, 7.06], [2.93, 5.68, 8.17], [3.15, 0.1, 4.22], [11.59, 2.04, 3.43], [4.48, 10.55, 5.19], [1.21, 8.99, 4.96], [2.38, 4.44, 4.39], [7.4, 6.72, 5.58], [3.97, 2.72, 5.52], [7.62, 4.4, 0.29], [12.26, 2.48, 5.69], [7.02, 2.77, 5.67], [1.56, 3.76, 0.8], [2.03, 2.79, 10.83], [10.35, 9.16, 8.85], [8.29, 10.19, 6.57], [3.73, 7.4, 2.5], [10.86, 10.83, 3.67], [7.17, 0.35, 5.97], [2.65, 5.6, 1.46], [11.66, 5.76, 9.88], [6.01, 11.12, 1.46], [1.69, 9.18, 9.4], [5.6, 8.48, 9.21], [8.7, 3.03, 3.0], [9.35, 12.26, 7.06], [9.0, 12.32, 3.25], [4.8, 4.22, 8.1], [3.43, 8.02, 8.3], [9.2, 8.75, 0.62], [8.73, 5.97, 2.08], [6.7, 10.52, 8.6], [0.11, 8.12, 1.61], [0.15, 4.89, 5.1], [8.1, 10.78, 0.43], [4.02, 2.34, 9.34], [11.46, 9.24, 12.11], [8.42, 7.12, 11.46], [11.35, 4.46, 3.11], [7.82, 11.65, 10.5], [10.65, 9.26, 6.58], [11.55, 11.6, 11.19], [12.03, 8.12, 10.11], [1.46, 0.56, 6.01], [6.0, 4.3, 3.06], [11.72, 7.46, 5.28], [9.93, 1.88, 5.7], [7.68, 1.21, 0.67], [6.24, 5.21, 9.76], [3.65, 6.53, 4.69], [4.65, 1.62, 0.62], [10.73, 4.99, 11.97], [1.34, 0.45, 10.91], [8.75, 3.63, 8.14], [10.0, 2.74, 12.25], [5.58, 5.33, 5.11], [10.13, 5.54, 8.06], [10.63, 0.5, 0.58], [3.48, 1.09, 7.33], [4.12, 2.97, 2.48], [9.92, 11.46, 9.38], [8.97, 7.3, 9.13], [8.42, 2.62, 10.38], [2.05, 11.54, 2.28], [2.95, 12.3, 0.24], [6.42, 10.48, 3.75], [6.04, 7.17, 11.24], [1.26, 4.51, 9.41], [6.96, 6.96, 8.08], [7.37, 8.26, 3.32], [12.16, 0.01, 2.34], [0.01, 5.61, 1.28], [12.22, 10.87, 5.65], [1.97, 9.12, 2.68], [10.73, 8.36, 3.23], [6.16, 1.22, 3.34], [9.14, 5.04, 5.42], [5.83, 2.2, 10.95], [3.29, 8.55, 5.96]]}}, "density": {"method": "It's an input.", "g_per_cm3": 2.19}, "pressure": {"method": "The static pressure at that density, in r²SCAN+rVV10 by our DFT code.", "known_error": "It was within 1.5 GPa of VASP's in 19 films. It depends on the quench, and isn't a prediction of a deposited film's stress.", "gpa": -5.3}, "thermal_conductivity": {"method": "Calculated by the harmonic theory of Allen and Feldman, in r²SCAN+rVV10 without spin, by our plane-wave PAW DFT code. That relaxed the cell's atoms again at its volume, to 0.003 eV/Å, and found its force constants by perturbation theory, at 500 eV and the k-point (¼, ¼, ¼). They were interpolated to 4×4×4 wavevectors. The long-ranged forces of the Born charges are left out in this cell, where the filled and empty levels at that k-point, which may be a defect's, lie within 0.5 eV, and the levels there are smeared by 0.05 eV. A mode's diffusivity sums its couplings to the others by the heat flux, and we gave that sum's delta function a Gaussian's standard deviation of 1.2 meV, which is four spacings of the lower half of the modes. The modes have Bose–Einstein statistics, and the structure is frozen at every temperature. Anharmonicity, the long free paths of sound waves, any electrons' heat and a film's interfaces are left out.", "known_error": "It failed its check, and can read far too low. For 17 films of silicon nitride, silicon and carbon at room temperature, it gave a median 0.7 of the measured value, and 0.4 to 1.0 for eight in ten. It told them apart no better than one constant does. Hydrogenated silicon came out at a third of the measured value, and a bulk diamond-like carbon at under a tenth. Three carbon films read 0.8 to 1.5 at room temperature, and 0.4 to 0.9 at 100 K.", "cautions": ["Some of these results are doubtful; see the notes after them."], "at_300_k_w_per_m_k": 0.633, "along_x_y_and_z_at_300_k_w_per_m_k": [0.612, 0.677, 0.608], "by_temperature_w_per_m_k": {"100 K": 0.358, "150 K": 0.485, "200 K": 0.56, "250 K": 0.605, "300 K": 0.633, "400 K": 0.664, "500 K": 0.68, "600 K": 0.689}, "notes_on_the_results": {"cautions": ["In this cell, halving or doubling the Gaussian changes the value at 100 K by 12%."]}}, "run_times": ["r²SCAN+rVV10 relaxation, perturbation theory and Allen–Feldman sums in our DFT code (105 atoms): 1,385 s on 16 vCPUs (AMD EPYC)."]}